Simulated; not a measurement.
{"formula": "Sb2Se2S", "space_group": "R-3m", "property": "dielectric response", "method": {"name": "r²SCAN perturbation theory for the field, and r²SCAN+rVV10 finite displacements for the vibrations, at 0 K", "program": "dft", "known_error": "In our tests against measurements, in r²SCAN, electronic permittivities were typically 5% off (81 crystals)."}, "notes": ["The remaining notes are on the crystal's structure and ground state.", "With spin–orbit coupling a gap in r²SCAN+rVV10 is usually too narrow, so it needn't be nearer the real one than the gap without."], "caution": "Some of these results are doubtful; see the notes after them.", "structure": {"cell": {"a": 3.984, "c": 28.56}, "sites": [["Sb", "6c", 0, 0, 0.395], ["Se", "6c", 0, 0, 0.2169], ["S", "3a", 0, 0, 0]], "relaxed_in": "r²SCAN+rVV10", "starting_structure": "a calculated one from the Alexandria database"}, "values": {"static_permittivity": null, "electronic_permittivity": null, "ionic_permittivity": null, "refractive_index": null, "principal_refractive_indices": null, "birefringence": null, "reflectance_below_the_gap": null, "electronic_polarisability_Å3_per_formula_unit": null, "static_permittivity_tensor": null, "electronic_permittivity_tensor": null, "born_charges_e": null, "infrared_active_frequencies_cm-1": null, "permittivity_that_each_adds": null, "other_optical_frequencies_cm-1": null, "highest_polar_longitudinal_frequency_cm-1": null}, "ground_state": {"method": "r²SCAN+rVV10", "program": "dft", "energy_above_hull_meV_per_atom": 24, "magnetic_order": "none"}, "notes_on_the_results": {"notes": ["The numbers that follow are only as calculated, and are too unsure to count as results. In r²SCAN+rVV10 the least direct gap is only 0.12 eV, under our limit of 0.3 eV, below which the response to a field may not be converged.", "Electronic permittivity ε∞, with the ions held: 23.90 in the plane of a and b and 14.19 along c, with a mean of 20.66. Well below the gap and above the vibrations, the mean gives a refractive index of 4.545, and the birefringence is 1.122, with the lower index for a field along c. The least direct gap is only 0.12 eV in r²SCAN, whose gaps are usually too narrow, so the electronic permittivity and the figures that follow from it may be too large. In our tests r²SCAN's ε∞ was 7% above measurement in GaAs, but 29% in Cu₂O, whose band edge has d states.", "Born charges in e, as means over directions: Sb +5.54 (principal values +2.14, +7.24 and +7.24), Se −3.22 (principal values −4.47, −4.47 and −0.72), S −4.63 (principal values −5.53, −5.53 and −2.85).", "Static permittivity, with the ions free and the cell held: 160 in the plane of a and b and 16.8 along c, with a mean of 112. Of the 91.7 that the ions add to the mean permittivity, 89.1 comes from the vibration at 76 cm⁻¹ (kinetic energy 44% Sb, 42% Se and 14% S). The polar vibrations' mean frequency, weighted by what each adds and taken over inverse squares, is 77 cm⁻¹.", "Optical vibrations at Γ, without the longitudinal shift, in cm⁻¹: 48 (×2), 76* (×2), 86, 137 (×2), 186* (×2), 191*, 218, 223*. Those marked * are infrared-active. The lowest optical vibration's kinetic energy is 78% Sb and 22% Se, and the highest one's 89% S and 10% Sb. With the field that a long polar wave brings, the highest frequency in any direction is 242 cm⁻¹.", "Spin–orbit coupling closes the gap in r²SCAN+rVV10, so these values, which leave it out, may be far off.", "The remaining notes are on the crystal's structure and ground state.", "Learned potentials relaxed some other structures of this formula and put them higher, and DFT didn't calculate them, so one may still be lower.", "In r²SCAN+rVV10, a gap as narrow as this crystal's is often half the real one, or less."]}, "run_times": {"this_property": ["r²SCAN+rVV10 finite-difference Γ-point phonons with their ground state (5 atoms, 392 k-points): 22 s on 16 vCPUs (AMD EPYC).", "r²SCAN DFPT permittivity and Born charges with their ground state (5 atoms, 392 k-points, further k-points of its own for the field's response): 37 s on 16 vCPUs (AMD EPYC).", "Together these used 16 vCPU-minutes."]}}